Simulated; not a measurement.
{"formula": "FrP3O8", "space_group": "P-3", "property": "relaxed structure and formation energy", "method": {"name": "r²SCAN", "program": "dft", "known_error": "On oxides and halides in our tests, it missed measured formation enthalpies by 0.07 eV per atom and volumes by 1% on average."}, "notes": ["A learned potential took the relaxation's first steps, and DFT finished it. No distortion of lower symmetry was looked for, except any that an order of spins or orbitals brings, so the crystal may be unstable against one.", "The values with spin–orbit coupling rest on a further run, with no atom moved. All the others leave it out.", "The hull is built from a list of measured and predicted phases of these elements, in the same method. Most of those were relaxed by a learned potential and then loosely by DFT, which in a few left the potential's cell as it was.", "A label such as P1 counts that element's sites, in the structure's order.", "Our list of phases has no other structure of this formula, so none was compared.", "Nearly all the compounds of Fr from which the hull is built are copies of like elements' compounds, so a missing competing phase is likelier than usual.", "Francium has no stable isotope, so this crystal is radioactive.", "The gap in r²SCAN is typically 20 to 30% too narrow, by our tests."], "values": {"formation_energy_eV_per_atom": -2.237, "energy_above_hull_meV_per_atom": 5, "band_gap_eV": 5.76, "gap_is_direct": false, "least_direct_gap_eV": 5.86, "density_g_per_cm3": 4.32, "volume_Å3_per_atom": 14.2, "magnetic_order": "none", "formation_energy_with_spin_orbit_eV_per_atom": -2.237, "band_gap_with_spin_orbit_eV": 5.72, "least_direct_gap_with_spin_orbit_eV": 5.85, "dimensions_of_bonding": 3, "is_polar": false, "nearest_neighbours_Å": {"P–O": 1.48, "Fr–O": 3.14}, "neighbours": {"Fr": "6 O at 3.14 Å [FrO₆ octahedron, angles 87 to 93°; 6 more O at 3.99 Å]", "P1": "6 O at 1.69 Å", "P2": "4 O (1 at 1.48 and 3 at 1.56 Å)", "O1": "1 P at 1.48 Å and 3 Fr at 3.14 Å", "O2": "2 P at 1.56 and 1.69 Å (140° apart)"}, "lowest_mixture_of_other_formulas": [{"formula": "P2O5", "space_group": "Pnma", "share_of_atoms": 0.583, "formation_energy_eV_per_atom": -2.118, "structure_is_from": "the Materials Project"}, {"formula": "FrPO3", "space_group": "P2_1/c", "share_of_atoms": 0.417, "formation_energy_eV_per_atom": -2.415, "structure_is_by_analogy": true}], "energy_above_that_mixture_meV_per_atom": 5}, "structure": {"cell": {"a": 4.558, "c": 9.474}, "sites": [["Fr", "1a", 0, 0, 0], ["P", "1b", 0, 0, 0.5], ["P", "2d", "1/3", "2/3", 0.3364], ["O", "2d", "1/3", "2/3", 0.1803], ["O", "6g", 0.0479, 0.3218, 0.3954]], "relaxed_in": "r²SCAN", "before_relaxation": {"source": "a guess, made by putting other elements into another crystal's structure, with its cell estimated from like compounds, by learned potentials and a fit to DFT's volumes", "space_group": "P-3", "cell": {"a": 4.598, "c": 9.196}, "sites": [["Fr", "1a", 0, 0, 0], ["P", "1b", 0, 0, 0.5], ["P", "2d", "1/3", "2/3", 0.3308], ["O", "2d", "1/3", "2/3", 0.1693], ["O", "6g", 0.0486, 0.3217, 0.3913]]}}, "notes_on_the_results": {"notes": ["Through its 6 O, P1 shares corners with 6 P (P–O–P 140°). Through its 4 O, P2 shares corners with 3 P (P–O–P 140°). That count leaves out Fr.", "The formation energy is relative to bcc Fr (a calculated form, as the solid has never been made), black P (measured enthalpies usually start from red P or else from white P, which lies higher) and O₂ molecules.", "The relaxed crystal is itself among the listed phases, one built by analogy with a form of CsP₃O₈.", "No moments survive from a start with parallel spins.", "The band gap is indirect, from A to Γ. The least direct gap lies at Γ."]}, "run_times": {"relaxation_and_ground_state": ["The learned potential PET-MAD, first guess at the structure, which DFT may not use (12 atoms): 12 s on 4 vCPUs (AMD EPYC).", "r²SCAN single point, 3 runs (12 atoms): from 3 s (48 k-points) to 11 s (75 k-points, spin-polarised) on 4 vCPUs (AMD EPYC), summing to 20 s.", "r²SCAN relaxation (12 atoms, 75 k-points, 7 steps): 18 s on 4 vCPUs (AMD EPYC).", "r²SCAN single point with band energies, 2 runs (12 atoms, 75 k-points): 5 s (bands at 6 k-points) and 11 s (bands at 69 k-points) on 4 vCPUs (AMD EPYC).", "r²SCAN+SOC single point with band energies (12 atoms, 48 k-points, bands at 10 k-points): 15 s on 16 vCPUs (Intel Xeon).", "Together these used 8.4 vCPU-minutes."]}}